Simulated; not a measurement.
{"formula": "ZnP4O11", "space_group": "P-1", "property": "band gap under pressure", "method": {"name": "r²SCAN, from cells of slightly less and more volume with the shape and atoms relaxed, at 0 K", "program": "dft", "known_error": "In our tests of r²SCAN on nine mostly stiff crystals without moments, the gap's dE/d ln V was on average 1.0 eV from the measured one and its dE/dP 7 meV per GPa, though a soft crystal's error per GPa can be many times that."}, "notes": ["The remaining notes are on the crystal's structure and ground state.", "The gap in r²SCAN is typically 20 to 30% too narrow, by our tests."], "caution": "Some of these results are doubtful; see the notes after them.", "structure": {"cell": {"a": 9.141, "b": 9.206, "c": 10.617, "alpha": 109.11, "beta": 108.18, "gamma": 90.89}, "sites": [["Zn", "2i", 0.2275, 0.2717, 0.0026], ["Zn", "2i", 0.2551, 0.7827, 0.5209], ["P", "2i", 0.091, 0.4504, 0.2538], ["P", "2i", 0.0957, 0.2282, 0.4102], ["P", "2i", 0.0945, 0.9025, 0.2581], ["P", "2i", 0.2387, 0.5752, 0.8864], ["P", "2i", 0.2626, 0.915, 0.0561], ["P", "2i", 0.4136, 0.1104, 0.7871], ["P", "2i", 0.4332, 0.2482, 0.5728], ["P", "2i", 0.4436, 0.5887, 0.7251], ["O", "2i", 0.032, 0.7577, 0.5341], ["O", "2i", 0.0579, 0.1942, 0.8096], ["O", "2i", 0.0779, 0.0841, 0.2746], ["O", "2i", 0.0801, 0.3387, 0.1131], ["O", "2i", 0.0873, 0.5252, 0.7523], ["O", "2i", 0.1397, 0.3671, 0.371], ["O", "2i", 0.1842, 0.8582, 0.1446], ["O", "2i", 0.1901, 0.6011, 0.322], ["O", "2i", 0.1937, 0.033, 1.0011], ["O", "2i", 0.2028, 0.9101, 0.3968], ["O", "2i", 0.2424, 0.5133, 0.9975], ["O", "2i", 0.25, 0.2272, 0.531], ["O", "2i", 0.2614, 0.7594, 0.9334], ["O", "2i", 0.2904, 0.9825, 0.6898], ["O", "2i", 0.3176, 0.643, 0.6324], ["O", "2i", 0.3703, 0.5262, 0.8222], ["O", "2i", 0.3899, 0.2361, 0.9053], ["O", "2i", 0.4059, 0.3147, 0.1881], ["O", "2i", 0.437, 0.9678, 0.1491], ["O", "2i", 0.4816, 0.4268, 0.6314], ["O", "2i", 0.4866, 0.1936, 0.7021], ["O", "2i", 0.4963, 0.1735, 0.4602]], "relaxed_in": "r²SCAN", "starting_structure": "a calculated one from the Materials Project"}, "values": {"gap_slope_with_pressure_meV_per_GPa": 10.5, "gap_slope_with_log_volume_eV": -0.37, "least_direct_gap_slope_with_log_volume_eV": -0.15, "hydrostatic_bulk_modulus_GPa": 35.6}, "ground_state": {"method": "r²SCAN", "program": "dft", "energy_above_hull_meV_per_atom": 0, "band_gap_eV": 5.53, "magnetic_order": "none"}, "notes_on_the_results": {"notes": ["With 2% less and more volume (steps of 0.02 in ln V), and the shape and atoms relaxed, the pressure changes by +0.75 and −0.67 GPa, which is a bulk modulus of 35.6 GPa. Each 1% of volume changes a by 0.34%, b by 0.32% and c by 0.42%, and the angles too.", "The r²SCAN gap changes by +8 meV when squeezed and by −7 meV when stretched, so dE/d ln V is −0.37 eV and dE/dP is 10.5 meV per GPa.", "The least direct gap changes by +5 meV when squeezed and by −1 meV when stretched, so its dE/d ln V is −0.15 eV and its dE/dP is 4.3 meV per GPa. The two sides differ, so that slope is rough.", "A slope of under 1 eV in the volume is within the method's error, so even its sign is unsure."]}, "run_times": {"this_property": ["r²SCAN relaxation in a fixed cell, 9 runs (64 atoms, 48 k-points): from 44 s (5 steps) to 3.0 min (7 steps) on 16 vCPUs, summing to 15 min.", "r²SCAN single point with band energies, 3 runs (64 atoms, 18 k-points): from 34 s (bands at 65 k-points) to 46 s (bands at 64 k-points) on 16 vCPUs, summing to 1.9 min.", "Together these used 4.6 vCPU-hours."]}}